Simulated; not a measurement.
{"formula": "Sr2BiV3O11", "space_group": "P-1", "property": "point defect", "of": {"defect": "Mo on V's site", "site": ["V", "2i", 0.1392, 0.1114, 0.8351]}, "method": {"name": "HSE06 supercell at one k-point, with the atoms held where r²SCAN left them after a search in PBEsol, and corrected for its size", "program": "VASP 6.6.1, with our DFT code for the band gap and the permittivities, and pydefect 0.10.1 for the correction"}, "notes": ["Charges from +1 to −1 were calculated, in a supercell of 68 atoms whose images lie 9.7 Å apart. There, at one mean-value k-point, away from Γ, VASP relaxed twelve defect structures with PBEsol, and then, with r²SCAN, the best at each charge that the defect held. A relaxation stops, often at its first step in the second functional, once it is predicted to gain under 4 meV more in the first or 8 meV in the second, and that gain is counted. One that runs out of steps may have up to 50 meV left. The size correction (after Kumagai and Oba) uses a static permittivity of 12.8 to 20.0 by axis. Of three sites it is on the one that is lowest at a charge of +1, by 0.10 and 0.32 eV in PBEsol. Its other charges were started only there, and on another site its levels may differ.", "Only the nearest neighbours are listed, so longer bonds may be left out.", "In such a compound of Bi and V, HSE06's gap may be too wide as well as too narrow, and the levels' depths err with it."], "caution": "Some of these results are doubtful; see the notes after them.", "values": {"host_band_gap_eV": 4.05, "stable_charges": null, "transition_levels": [{"charges": "+1/0", "above_valence_band_eV": null, "below_conduction_band_eV": null}]}, "structure": {"cell": {"a": 6.984, "b": 7.009, "c": 10.225, "alpha": 98.87, "beta": 95.76, "gamma": 92.54}, "sites": [["Sr", "2i", 0.147, 0.2543, 0.4761], ["Sr", "2i", 0.1583, 0.6079, 0.8646], ["Bi", "2i", 0.3468, 0.076, 0.1406], ["V", "2i", 0.1392, 0.1114, 0.8351], ["V", "2i", 0.3423, 0.7634, 0.5391], ["V", "2i", 0.3683, 0.5769, 0.237], ["O", "2i", 0.0451, 0.0578, 0.2327], ["O", "2i", 0.084, 0.2584, 0.9726], ["O", "2i", 0.1634, 0.4655, 0.2633], ["O", "2i", 0.1861, 0.9139, 0.489], ["O", "2i", 0.2002, 0.2576, 0.7301], ["O", "2i", 0.1998, 0.6041, 0.5986], ["O", "2i", 0.3276, 0.7493, 0.1375], ["O", "2i", 0.3285, 0.9719, 0.8927], ["O", "2i", 0.4686, 0.1264, 0.3506], ["O", "2i", 0.4734, 0.6596, 0.4055], ["O", "2i", 0.4926, 0.4026, 0.1561]], "relaxed_in": "r²SCAN", "starting_structure": "a calculated one from the Materials Project"}, "ground_state": {"method": "r²SCAN", "program": "our DFT code", "energy_above_hull_meV_per_atom": 0, "magnetic_order": "none"}, "notes_on_the_results": {"notes": ["VASP then ran HSE06 on two of the defect's structures and on the perfect cell, with the atoms held. Those are the states that were stable in r²SCAN or might become so, with any other spin that lay lowest in PBEsol but that neither of the two could hold, and the hybrid hasn't tested any other charge. The valence-band top is the perfect cell's highest level, moved by r²SCAN's step from its k-point to the true top, and the gap of 4.0 eV is HSE06's by our DFT code. These values leave out spin–orbit coupling, which narrows the ground state's gap by 0.09 eV.", "The study in r²SCAN has these doubts. An electron traps itself beside it by 0.87 eV, and in the perfect crystal by 0.73 eV, so the defect hardly binds it, and the energy and levels at a charge of 0 aren't counted. The hybrid ran only on its structures, so a level beside a charge of 0 isn't settled here either.", "As the Fermi level rises through the gap, the defect's charge seems to go from +1 to 0. (+1/0) isn't settled, and came out 3.19 eV above the valence-band top and 0.85 eV below the conduction-band bottom. No negative state was found to be stable in the gap (but no starting structure put a second electron into the first one's distortion).", "Counting from the valence-band top, the study from r²SCAN's energies, in the same gap, has (+1/0) at 3.18 eV. That study's energy at a charge of 0 isn't plain r²SCAN's, whose self-interaction tends to spread a carrier. The trapped electron's energy is taken from its orbital, as calculated in the same structure without that carrier. Not all of that study's levels are settled.", "At a charge of +1, it has 4 O at 1.73 to 1.81 Å, where V had 4 O at 1.67 to 1.78 Å. At a charge of 0, with one unpaired electron and 85% of the atoms' spin on one V, it has 4 O at 1.74 to 1.81 Å, where V had 4 O at 1.67 to 1.78 Å.", "At a charge of 0, HSE06 leaves a force of 0.7 eV/Å, net of any in the perfect cell, on an atom, so that state might gain up to some tenths of an eV by relaxing. With self-interaction taken out, the study in r²SCAN traps an electron 0.87 eV from the conduction-band bottom, at a charge of 0. Methods can differ by half an eV or more on such a carrier, even on one structure.", "Where Mo has a partly filled d or f shell, its levels are less sure, since its structures and spins come from semilocal functionals, and a hybrid too can misplace such a shell. At a charge of −1 the extra electrons spread widely from each of the search's usual starting structures that settled in PBEsol, whose conduction band lies too low. So four distorted starting structures were relaxed again at a k-point where that band lies 0.12 eV higher. None gave a settled structure with those electrons localised in the gap. A DX centre isn't ruled out.", "The remaining notes are on the crystal's structure and ground state.", "Without spin–orbit coupling, a wide gap in r²SCAN of an oxide of Bi is typically within about 10% of the measured edge of absorption."], "on_the_method": {"known_error": "Twenty donors' levels were 0.13 eV from measured ones on average, but the eight deeper than 0.1 eV were 0.3 off and the worst 1.2."}}, "run_times": {"this_property": ["Our DFT code, r²SCAN single point (34 atoms, 24 k-points): 10 s on 16 vCPUs (AMD EPYC).", "Our DFT code, HSE06 single point with band energies (34 atoms, 12 k-points, bands at 2 k-points): 3.6 min on 16 vCPUs (AMD EPYC).", "Our DFT code, r²SCAN single point with band energies (34 atoms, 40 k-points, bands at 4 k-points): 15 s on 16 vCPUs (AMD EPYC).", "Our DFT code, r²SCAN DFPT Γ-point phonons, permittivity and Born charges with their ground state (34 atoms, 24 k-points, further k-points of its own for the field's response): 2.3 min on 16 vCPUs (Intel Xeon).", "pydefect, finite-size charge corrections, 20 runs: 2 to 4 s each on 4 vCPUs, summing to 53 s.", "Its runs, timed or not, include those on the perfect crystal, and the semilocal search for the defect's structures."]}}